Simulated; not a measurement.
{"formula": "CaTa4O11", "space_group": "P6_322", "property": "vacancy", "of": {"defect": "Ta vacancy", "site": ["Ta", "6g", 0.6414, 0, 0], "charge": 0}, "method": {"name": "r²SCAN supercell, relaxed in a fixed cell", "program": "dft", "known_error": "In 25 pure metals the vacancy's energy was 0.3 eV from the measured one on average and up to 1.1 eV off, and five vacancies other than O's in compounds with a gap were 0.2 to 1.1 eV too low; no alloy or metallic compound was checked, and of magnetic compounds only two oxides, whose O vacancies were 0.3 and 0.9 eV too high."}, "notes": ["It is in a supercell of 96 atoms that repeats every 10.8 Å.", "In the compound the chemical potential of Ta is at most its element's, and wherever it is lower, the vacancy costs less by as much.", "Only the neutral defect was calculated, though in a crystal with a gap a charged one may cost less.", "An element's sites are numbered in the order in which the structure lists them.", "The values leave out spin–orbit coupling.", "The remaining notes are on the crystal's structure and ground state.", "In a wide-gap oxide of Ti, V, Nb, Ta, Mo or W, the gap in r²SCAN is typically 0 to 15% below the measured edge of absorption, by our tests.", "With spin–orbit coupling a gap in r²SCAN is usually too narrow, so it needn't be nearer the real one than the gap without."], "caution": "Some of these results are doubtful; see the notes after them.", "values": {"formation_energy_with_its_atom_put_in_its_element_eV": 15.45, "the_same_with_no_atom_moved_eV": 20.52, "element_as": "bcc Ta (space group Im-3m)", "change_of_net_moment_muB": 1.0}, "structure": {"cell": {"a": 6.222, "c": 12.287}, "sites": [["Ca", "2c", "1/3", "2/3", 0.25], ["Ta", "2d", "1/3", "2/3", 0.75], ["Ta", "6g", 0.6414, 0, 0], ["O", "4f", "1/3", "2/3", 0.034], ["O", "6g", 0.2457, 0, 0], ["O", "12i", 0.0545, 0.4343, 0.6557]], "relaxed_in": "r²SCAN", "starting_structure": "a measured one from the Crystallography Open Database"}, "ground_state": {"method": "r²SCAN", "program": "dft", "energy_above_hull_meV_per_atom": 0, "magnetic_order": "none"}, "notes_on_the_results": {"notes": ["Of the sites that DFT relaxed, the cheapest is Ta2.", "Relaxing moves the nearest atoms: 6 O by between 0.72 Å inwards and 0.23 Å outwards. That counts only the distance from the site, and the whole move is up to 1.61 Å. The distances that shorten by 0.4 Å or more, to under 3.6 Å, are 1 O–O from 2.80 to 1.27 Å, 1 O–O from 2.65 to 1.45 Å, 1 O–Ta from 3.76 to 3.11 Å, 1 O–Ta from 4.94 to 3.51 Å, 1 O–O from 3.07 to 2.28 Å, 1 O–O from 3.93 to 2.74 Å and 4 more, which may include new bonds.", "The crystal's gap in r²SCAN is 4.09 eV, and the vacancy leaves 1.0 empty states in it, about 2.0 eV above the valence band. Its filled levels lie up to about 0.2 eV above the valence band.", "Many real oxides, nitrides and halides trap a hole on one or two anions beside a cation's vacancy, and a functional without exact exchange tends to spread it. So such a vacancy's empty levels may lie much deeper in the gap, and nothing here shows that it is a shallow acceptor.", "A learned potential (PET-OMat) gave DFT its first guess. It also pushed the atoms around this vacancy to look for other minima, and the lowest that it reached in that way led DFT to the form that counts. Such a search can miss a still lower one. Six further starting structures for DFT, on one of the sites, had a new bond or two between the vacancy's anions. Those gave no clearly lower form. Also relaxed: Ta2 from a starting structure with bonded anions, 0.48 eV higher (its largest move is O's 1.36 Å, its shortest new contact is O–O at 1.32 Å and its highest filled level lies about 0.3 eV above the valence band); Ta2 from a starting structure with bonded anions, 0.87 eV higher (its largest move is O's 0.86 Å, its shortest new contact is O–O at 1.20 Å and its highest filled level lies about 0.6 eV above the valence band); Ta2 from a starting structure with bonded anions, 0.92 eV higher (its largest move is O's 1.72 Å and its shortest new contact is O–O at 1.28 Å); Ta2 from a starting structure with bonded anions, 1.68 eV higher; Ta2 from a starting structure with bonded anions, 2.18 eV higher; Ta2 from a starting structure with bonded anions, 2.47 eV higher; Ta2 from the undistorted crystal, 2.81 eV higher. A further site was relaxed only with that potential, which puts Ta1 higher, though it can misrank them."]}, "run_times": {"this_property": ["The learned potential PET-OMat, relaxations of a supercell with a vacancy (95 atoms, 2 defect positions): 1.9 min on 16 vCPUs (Intel Xeon).", "r²SCAN relaxation in a fixed cell, 17 runs (2×2×2 k-mesh): from 68 s (96 atoms, 6 steps) to 5.8 min (95 atoms, spin-polarised, 18 steps) on 16 vCPUs (AMD EPYC), summing to 46 min.", "r²SCAN single point, 18 runs (95 atoms, spin-polarised): from 49 s (2×2×2 k-mesh) to 3.4 min (3×3×3 k-mesh) on 16 vCPUs (AMD EPYC), summing to 25 min.", "r²SCAN single point, 2 runs (32 atoms): 22 s (24 k-points) and 37 s (81 k-points) on 4 vCPUs (AMD EPYC).", "Together these used 20 vCPU-hours.", "Its runs, timed or not, include those on the perfect crystal, but not any shared ones behind its element's energy."]}}